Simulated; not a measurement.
{"formula": "NaCdVO4", "space_group": "Cmcm", "property": "Seebeck coefficient against doping and temperature", "of": {"carriers": "holes"}, "method": {"name": "Boltzmann equation at a constant relaxation time, on r²SCAN's bands with spin–orbit coupling", "program": "The DFT code and BoltzTraP2 26.3.1", "known_error": "In our only tests with gaps over 1 eV in r²SCAN, on three oxides and TiCoSb, whose gaps reach 2.2 eV, it fell short of all 14 measured coefficients, typically by a third."}, "notes": ["BoltzTraP2 interpolated the bands from 70 k-points that symmetry leaves distinct, and misses further points near the edges by about 1 meV.", "Each mass is that of one parabolic band with as many holes and the same conductivity or Seebeck coefficient.", "The values without an axis are for grains of all orientations side by side.", "While one sign of carrier conducts, the coefficient depends on how the relaxation time changes with energy, and not on its length. The second set of values has scattering in proportion to the density of states, which in doped crystals missed measurements by more, nearly always falling short, and sometimes had the wrong sign.", "Doping only moves the Fermi level in the static crystal's bands, which is crude at 10²¹ per cm³. Phonon drag and polarons are left out, and whether the crystal can be so doped or so heated isn't calculated.", "The remaining notes are on the crystal's structure and ground state.", "In a chromate or an alkali metal's vanadate, the gap in r²SCAN can be too wide, as four were by 15 to 23% in our tests."], "caution": "Some of these results are doubtful; see the notes after them.", "values": {"net_doping_per_cm3": [1e+18, 1e+19, 1e+20, 1e+21], "seebeck_coefficient_microvolt_per_K": {"300 K": [569, 373, 194, 113], "600 K": [728, 530, 339, 181], "900 K": [800, 602, 406, 221]}, "seebeck_coefficient_with_scattering_by_density_of_states_microvolt_per_K": {"300 K": [493, 297, 113, 1], "600 K": [609, 411, 218, 73], "900 K": [689, 491, 296, 127]}, "seebeck_coefficient_by_axis_microvolt_per_K": {"a": {"300 K": [548, 351, 163, 69], "600 K": [683, 485, 295, 156], "900 K": [782, 584, 389, 220]}, "b": {"300 K": [573, 377, 200, 110], "600 K": [725, 527, 335, 172], "900 K": [790, 592, 396, 209]}, "c": {"300 K": [591, 396, 223, 137], "600 K": [760, 562, 370, 197], "900 K": [816, 618, 421, 229]}}, "conductivity_over_relaxation_time_1e18_per_ohm_m_s": {"300 K": [0.015, 0.15, 1.4, 9.3], "600 K": [0.01, 0.1, 1.0, 8.6], "900 K": [0.0084, 0.084, 0.83, 7.7]}, "conductivity_over_relaxation_time_by_axis_1e18_per_ohm_m_s": {"a": {"300 K": [0.017, 0.17, 1.5, 5.9], "600 K": [0.0088, 0.087, 0.82, 5.5], "900 K": [0.0061, 0.06, 0.59, 5.0]}, "b": {"300 K": [0.014, 0.14, 1.3, 9.3], "600 K": [0.0099, 0.098, 0.96, 8.1], "900 K": [0.0077, 0.077, 0.76, 6.9]}, "c": {"300 K": [0.014, 0.14, 1.4, 13], "600 K": [0.013, 0.13, 1.3, 12], "900 K": [0.012, 0.12, 1.1, 11]}}, "fermi_level_below_the_valence_band_top_eV": {"300 K": [-0.11, -0.04, 0.03, 0.13], "600 K": [-0.29, -0.17, -0.05, 0.1], "900 K": [-0.51, -0.33, -0.15, 0.05]}, "conductivity_mass_in_electron_masses": {"300 K": [1.9, 1.9, 2.0, 3.0], "600 K": [2.7, 2.7, 2.8, 3.3], "900 K": [3.3, 3.3, 3.4, 3.7]}, "seebeck_mass_in_electron_masses": {"300 K": [1.8, 1.8, 2.0, 4.2], "600 K": [3.1, 3.1, 3.2, 4.0], "900 K": [3.6, 3.6, 3.6, 3.8]}, "highest_power_factor_over_relaxation_time_1e10_W_per_m_K2_s": {"300 K": 12, "600 K": 28, "900 K": 37}, "doping_at_that_power_factor_per_cm3": {"300 K": 1e+21, "600 K": 1e+21, "900 K": 1e+21}, "seebeck_coefficient_at_that_power_factor_microvolt_per_K": {"300 K": 113, "600 K": 181, "900 K": 221}, "gap_of_these_bands_eV": 3.56}, "structure": {"cell": {"a": 5.828, "b": 9.129, "c": 7.034}, "sites": [["Na", "4c", 0, 0.3174, 0.25], ["Cd", "4a", 0, 0, 0], ["V", "4c", 0, 0.6498, 0.25], ["O", "8f", 0, 0.2423, 0.5562], ["O", "8g", 0.242, 0.5373, 0.25]], "relaxed_in": "r²SCAN", "starting_structure": "a calculated one from the Materials Project"}, "ground_state": {"method": "r²SCAN", "program": "dft", "energy_above_hull_meV_per_atom": 0, "magnetic_order": "none"}, "notes_on_the_results": {"notes": ["The bands have a gap of 3.56 eV, against a gap of 3.56 eV without spin–orbit coupling.", "Within 0.3 eV of their top, the valence bands have maxima at the zone-boundary point k = (0, 1, 0) (one valley) and at the zone-boundary point k = (0, 1, 0) (one valley, 0.14 eV lower). Here k is in the reciprocal axes of the conventional cell. Valleys with a barrier of under 15 meV between them count as one.", "The highest power factor is sought among the dopings of 10¹⁷ to 10²¹ per cm³ that give the coefficient the carriers' own sign, and leave the Fermi level within 0.5 eV of the gap. At 300, 600 and 900 K it is still rising at one of those limits.", "The remaining notes are on the crystal's structure and ground state.", "Learned potentials relaxed some other structures of this formula and put them higher, and DFT didn't calculate them, so one may still be lower."]}, "run_times": {"this_property": ["r²SCAN+SOC single point with band energies, 2 runs (14 atoms, 48 k-points): 12 s (bands at 46 k-points) and 14 s (bands at 52 k-points) on 16 vCPUs (AMD EPYC).", "BoltzTraP2, band interpolation and Boltzmann transport (14 atoms, 12 bands, 70 irreducible k-points): 4 s on 4 vCPUs (AMD EPYC).", "BoltzTraP2, band interpolation and search for valleys (14 atoms, 12 bands, 70 irreducible k-points): 2 s on 4 vCPUs (AMD EPYC).", "Together these used 7.3 vCPU-minutes."]}}